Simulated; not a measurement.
{"formula": "Ba3La", "space_group": "P-6m2", "property": "electric field gradients and quadrupole couplings", "method": {"name": "r²SCAN", "program": "dft", "known_error": "In our tests on 74 crystals, none a known magnet or with a U, 83 quadrupole couplings lay typically 10% from the measured ones, but small ones can be far off, and in four salts with nearly degenerate d orbitals Fe's Mössbauer splittings were mostly 1.6 to 3 times too large."}, "notes": ["The gradients are for atoms at rest. Vzz is the tensor's principal value of largest size. A coupling is the size of eQVzz/h, for the isotope's tabulated quadrupole moment Q (Stone, IAEA, INDC(NDS)-0833, 2021). A site's number counts its element's sites in the structure's order.", "The remaining notes are on the crystal's structure and ground state.", "r²SCAN can give a metal moments that are too large, or that the real one lacks, and can choose the wrong order."], "caution": "Some of these results are doubtful; see the notes after them.", "structure": {"cell": {"a": 4.304, "c": 14.26}, "sites": [["Ba", "1a", 0, 0, 0], ["Ba", "2h", "1/3", "2/3", 0.2666], ["La", "1b", 0, 0, 0.5]], "relaxed_in": "r²SCAN", "starting_structure": "a calculated one from the Alexandria database"}, "values": {"sites": {"Ba1": {"Vzz_1e21_V_per_m2": -3.46, "asymmetry": 0.0, "isotope": "137Ba", "quadrupole_coupling_size_MHz": 19.8, "highest_NQR_line_MHz": 9.88}, "Ba2": {"Vzz_1e21_V_per_m2": -4.01, "asymmetry": 0.0, "isotope": "137Ba", "quadrupole_coupling_size_MHz": 22.9, "highest_NQR_line_MHz": 11.4}, "La": {"Vzz_1e21_V_per_m2": 2.7, "asymmetry": 0.0, "Vzz_axis": "along c", "isotope": "139La", "quadrupole_coupling_size_MHz": 13.5, "highest_NQR_line_MHz": 2.88}}}, "ground_state": {"method": "r²SCAN", "program": "dft", "energy_above_hull_meV_per_atom": 98, "magnetic_order": "antiferromagnetic"}, "notes_on_the_results": {"notes": ["At Ba1 and Ba2, a coarser mesh of k-points may change the gradient by up to a quarter, or by 0.04 × 10²¹ V/m² where it is small.", "The gradients are those of the magnetic state, whose order, uneven filling of the orbitals or slight distortion can give a site a gradient or an asymmetry that the structure's symmetry forbids. Where it makes a site's atoms differ, the largest is given. Vzz runs from −3.46 to −1.57 at Ba1 and from −4.01 to −3.61 at Ba2. An NQR line leaves out the hyperfine field of that order, which would split it.", "The remaining notes are on the crystal's structure and ground state.", "In its magnetic order, a distortion shifts atoms by up to 0.03 Å, which is averaged out in the structure that is given."]}, "run_times": {"this_property": ["r²SCAN single point with electric field gradients, 2 runs (16 atoms, spin-polarised): 13 min (144 k-points) and 28 min (450 k-points) on 16 vCPUs (Intel Xeon)."]}}